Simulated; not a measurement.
{"formula": "Ba4Pd3Ag", "space_group": "Pmm2", "property": "optical response and colour of a metal", "method": {"name": "r²SCAN", "program": "dft", "known_error": "In our tests on 21 metals, its reflectance near 633 nm missed the measured one by 4 percentage points in the median, but by 19 to 28 in copper, TiN and AuAl₂, and in an earlier test by 38 in VN."}, "notes": ["The spectrum is that of independent particles, without local fields or spin–orbit coupling. The free electrons' damping isn't calculated, but taken as 0.1 eV. The transitions between bands are smeared by 0.1 eV, and their lifetimes, which would smooth peaks and dips, are left out.", "A reflectance is a flat surface's at normal incidence, and the colour is that of its mirror reflection in daylight. They and ε are means over polarisations. The film is free-standing and has that mean ε, and the sunlight is AM1.5G. The sphere is far smaller than the wavelength, and a value for a range is a mean over photon energy. The dip is the lowest clear local minimum from 390 to 750 nm, and its place is only rough.", "The lowest plasmon is taken as the first energy at which ε₁ rises through zero with an ε₂ under 2, or under 5 if that zero is sharp. The strongest peak of energy loss can lie far higher."], "values": {"unscreened_plasma_energy_of_free_electrons_eV": 2.88, "least_unscreened_plasma_energy_over_polarisations_eV": 2.63, "polarisation_of_plasmon_and_onset": "along b", "lowest_plasmon_eV": 5.96, "interband_onset_eV": null, "reflectance_percent": {"450 nm": 42, "550 nm": 42, "633 nm": 43, "650 nm": 42}, "permittivity_at_633_nm": {"ε1": 2.4, "ε2": 12}, "dip_in_reflectance": {"wavelength_nm": 420, "reflectance_percent": 41}, "interband_ε2": {"0.5 eV": 18, "0.75 eV": 14, "1 eV": 18, "1.25 eV": 18, "1.5 eV": 15, "2 eV": 12, "3 eV": 10, "5 eV": 3.1}, "colour_CIELAB": {"L*": 71, "a*": 1, "b*": 0, "C*": 1}, "sunlight_absorbed_by_an_opaque_piece_percent": 54, "daylight_through_a_10_nm_film_percent": 38, "width_of_hyperbolic_range_eV": 0.0, "absorption_of_a_small_sphere_in_water_um2_per_um3": {"400 to 700 nm": 21, "700 to 1350 nm": 7.8}, "mean_interband_ε2_from_800_to_2500_nm": 16}, "structure": {"cell": {"a": 4.462, "b": 4.79, "c": 11.968}, "sites": [["Ba", "1a", 0, 0, 0], ["Ba", "1b", 0, 0.5, 0.2877], ["Ba", "1c", 0.5, 0, 0.5061], ["Ba", "1d", 0.5, 0.5, 0.7666], ["Pd", "1a", 0, 0, 0.711], ["Pd", "1b", 0, 0.5, 0.5666], ["Pd", "1c", 0.5, 0, 0.2081], ["Ag", "1d", 0.5, 0.5, 0.0767]], "relaxed_in": "r²SCAN", "starting_structure": "a calculated one from the Alexandria database"}, "ground_state": {"method": "r²SCAN", "program": "dft", "energy_above_hull_meV_per_atom": 5, "magnetic_order": "none"}, "notes_on_the_results": {"notes": ["The free electrons' plasma energy is 2.88 eV (2.8 along a, 3.2 along b and 2.6 along c). The plasmon is given for light polarised along b, where the crystal conducts best. That polarisation's ε₁ first rises through zero at 0.80 eV, but with an ε₂ of 20 that is too damped to count as a plasmon. The lowest zero that is sharp, or has little loss, is the plasmon at 5.96 eV. By axis, the lowest plasmons are: none under 8 eV (a zero at 0.73 eV is too damped) along a, 5.96 eV (a zero at 0.80 eV is too damped) along b and 7.53 eV (a zero at 0.62 eV is too damped) along c.", "Up to 8 eV, the mean ε₂ of the transitions between bands has a local peak of 18 at 1.2 eV. For light polarised along b, the ε₂ of the transitions between bands is already over 1 at 0.3 eV, the lowest energy that is looked at, so no onset is given. A clear window, in which it stays under 1 just above the plasmon, is looked for only where the plasmon lies under 5 eV.", "At 633 nm, by axis, ε is 5.5 + 9.9i along a, −1.9 + 13i along b and 3.7 + 13i along c. Depending on the polarisation, it reflects 36% along a, 50% along b and 42% along c, a contrast of 14 points.", "Between 0.5 and 5 eV, a small sphere of it in water absorbs with its most prominent peak at 4.88 eV, where its cross-section for each volume is 126 μm² per μm³ and ε is −1.8 + 2.4i. The sphere's plasmon needs ε₁ near −3.5 and a small ε₂.", "From 1.25 eV to 3.10 eV, ε₁ is negative for one polarisation and positive for another, and that is the widest of several such stretches. But to count as hyperbolic it has to be larger in size than ε₂ in both, and no such range is 0.05 eV wide. Within that stretch it comes nearest at 1.69 eV, where ε is 3.0 + 9.4i along a, −4.9 + 13i along b and 4.5 + 12i along c."]}, "run_times": {"this_property": ["r²SCAN single point with independent-particle optics (8 atoms, 240 k-points, 104 empty bands, k·p interpolation between the k-points): 58 min on 4 vCPUs (AMD EPYC)."]}}